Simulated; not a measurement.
{"formula": "Rb3NaFe2Cl8", "space_group": "C2/m", "property": "refractive index and optical absorption", "method": {"name": "r²SCAN+U+rVV10 by independent particles, moved to HSE06's gap, without excitons, local fields, phonons or spin–orbit coupling", "program": "dft", "known_error": "We have no test on magnets, and in our tests on 54 other crystals with direct gaps over 1.2 eV, it missed the refractive index measured below the gap by 3% on average."}, "notes": ["In a magnet one shift for all transitions is crude, and those within an ion's own shell, which colour many such crystals, are missing.", "The onsets share the error of HSE06's gap. In our tests on 44 magnetic insulators of 3d metals, HSE06 missed the measured gap, mostly an edge of absorption, by 0.7 eV on average, and was usually too wide.", "The remaining notes are on the crystal's structure and ground state.", "In our tests on five chlorides and bromides, the gap in r²SCAN with a U was up to 1.5 eV too narrow.", "r²SCAN+U+rVV10 can choose the wrong magnetic order, or give one to a crystal that really has none.", "With a U, an order of the d orbitals can distort a crystal far more than it really does."], "structure": {"cell": {"a": 12.476, "b": 7.174, "c": 9.085, "beta": 91.18}, "sites": [["Rb", "2a", 0, 0, 0], ["Rb", "4i", 0.3402, 0, 0.6175], ["Na", "2c", 0, 0, 0.5], ["Fe", "4i", 0.3303, 0, 0.1954], ["Cl", "4i", 0.1714, 0, 0.3282], ["Cl", "4i", 0.2907, 0, 0.9528], ["Cl", "8j", 0.0748, 0.2542, 0.698]], "relaxed_in": "r²SCAN+U+rVV10 (U = 2.5 eV on Fe)", "starting_structure": "a calculated one from the Alexandria database"}, "values": {"refractive_index_at_long_wavelengths": 1.63, "electronic_permittivity": 2.66, "refractive_index_at_589_nm": 1.65, "refractive_index_at_589_nm_by_polarisation": {"at 11° from a": 1.64, "along b": 1.64, "at 11° from c": 1.68}, "birefringence_at_long_wavelengths": 0.034, "birefringence_at_589_nm": 0.038, "abbe_number": 40, "onset_of_direct_absorption_at_1_per_μm_eV": 3.95, "onset_above_band_gap_eV": 0.24, "onset_of_direct_absorption_at_10_per_μm_eV": 5.72, "direct_absorption_at_589_nm_per_μm": 0, "efficiency_of_an_ideal_solar_cell_0.5_μm_thick_by_direct_absorption_percent": 0.1}, "ground_state": {"method": "r²SCAN+U+rVV10", "program": "dft", "energy_above_hull_meV_per_atom": 54, "magnetic_order": "antiferromagnetic"}, "notes_on_the_results": {"notes": ["Every transition is moved up by 0.73 eV, which makes the least direct gap 3.71 eV, as in HSE06. That is also its band gap, to within 0.02 eV.", "The transition across r²SCAN+U+rVV10's least direct gap is forbidden or nearly so: its Kane energy 2|p|²/m is under 0.01 eV. The first transition at that point whose mean Kane energy is 1 eV or more lies 2.17 eV higher.", "Some polarisation reaches 1 per μm at 3.91 eV, and each has done so by 5.07 eV. But they don't all reach it at once until 5.38 eV.", "Up to 11 eV, the mean ε₂, smoothed by 0.1 eV, has 5 peaks, of which the lowest in energy and the most prominent are 0.12 at 4.2 eV, 0.98 at 6.1 eV, 3.2 at 9.4 eV and 3.5 at 10.3 eV.", "The remaining notes are on the crystal's structure and ground state.", "The crystal's relaxation began in space group P-3m1 with 14 atoms in the primitive cell, and didn't keep that symmetry."]}, "run_times": {"this_property": ["HSE06 single point with band energies (28 atoms, 12 k-points, bands at 4 k-points, spin-polarised): 1.9 min on 32 vCPUs (Intel Xeon).", "r²SCAN+U+rVV10 single point with independent-particle optics (28 atoms, 48 k-points, 12-point k-mesh for the optics, 287 bands, k·p interpolation between the k-points, spin-polarised): 66 s on 16 vCPUs (AMD EPYC).", "r²SCAN+U+rVV10 single point with independent-particle optics (28 atoms, 48 k-points, 1 k-point for the optics, 80 empty bands, spin-polarised): 1.8 min on 16 vCPUs (Intel Xeon).", "Together these used 1.8 vCPU-hours."]}}